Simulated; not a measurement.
{"formula": "Mg5AuIn2", "space_group": "Pbam", "property": "orbital make-up of the electronic states", "method": {"name": "r²SCAN, with Löwdin's projections of the states", "program": "our DFT code", "known_error": "In our tests on 61 crystals, our DFT code and VASP agreed within 0.05 eV on a centre and 1 point on a share nine times in ten, but another choice of orbitals often changes a share by 10 to 60% of itself, and typically moves a centre by 0.1 eV, or by 0.3 for an early metal's d and 0.7 for a metal's p."}, "notes": ["Our DFT code projects the states on free atoms' orbitals, made orthogonal by Löwdin's method, and our own script averages over energy, so counts and shares are approximate.", "A shell's centre is the mean energy of the middle 80% of its filled states, over all its element's atoms, and its marks are the means around their 10% and 90% points. Its count includes its share of the bonds, so a formally empty shell has one too.", "Energies are from the Fermi level, and states are counted down to −12 eV, or −17 for In 5s and In 5p. A shell may have gaps between its marks, so its centre is a mean and needn't be a level. Weight in a distant band can pull a mark far out, and the centre too.", "Densities of states are of both spins, and are converged to about 5%, except beside narrow peaks and in dips. Those at the Fermi level are averaged over about 0.1 eV, so beside a steep edge they take in its tail.", "These states are calculated without spin–orbit coupling, which would split Au 5d and In 5p."], "caution": "Some of these results are doubtful; see the notes after them.", "values": {"filled_shells": {"Au 5d": {"electrons_per_atom": 9.8, "centre_eV": -5.06, "lower_mark_eV": -5.5, "upper_mark_eV": -4.3}, "In 5s": {"electrons_per_atom": 1.7, "centre_eV": -5.61, "lower_mark_eV": -8.0, "upper_mark_eV": -1.7}, "In 5p": {"electrons_per_atom": 3.3, "centre_eV": -2.67, "lower_mark_eV": -5.9, "upper_mark_eV": -0.5}}, "states_at_the_fermi_level_per_eV_per_atom": 0.35, "mean_states_per_eV_per_atom_in_ranges_from_the_fermi_level": {"−1.5 to 0 eV": 0.34, "−0.3 to 0 eV": 0.33, "0 to 0.3 eV": 0.34, "0 to 1.5 eV": 0.34}, "shares_at_the_fermi_level_percent": {"In 5p": 46, "In 5s": 6, "Au 5d": 2, "the rest": 46}, "states_at_the_fermi_level_per_eV_per_atom_of_its_element": {"Au 5d": 0.051, "In 5s": 0.085, "In 5p": 0.64}}, "structure": {"cell": {"a": 6.101, "b": 11.98, "c": 4.639}, "sites": [["Mg", "2a", 0, 0, 0], ["Mg", "4g", 0.0913, 0.2695, 0], ["Mg", "4h", 0.1679, 0.5982, 0.5], ["Au", "2c", 0, 0.5, 0], ["In", "4h", 0.1497, 0.8539, 0.5]], "relaxed_in": "r²SCAN", "starting_structure": "a calculated one from the Alexandria database"}, "ground_state": {"method": "r²SCAN", "program": "our DFT code", "energy_above_hull_meV_per_atom": 39, "magnetic_order": "none"}, "notes_on_the_results": {"notes": ["Within 1.5 eV of the Fermi level the density of states, per eV and atom and averaged over about 0.1 eV, is highest (0.39) at the upper end of that range. Within 1.5 eV of the Fermi level it is lowest (0.30) at +1.30 eV.", "The rest of the states lies in shells that aren't named, such as most elements' outer s, or in no orbital, as between the atoms. At the Fermi level it is so large that the named shells are a poor description. Most metals' empty p shells aren't projected on, so their neighbours' counts and shares take in part of that weight."]}, "run_times": {"this_property": ["Our DFT code, r²SCAN single point with density of states (16 atoms, 144 k-points, 924-point k-mesh for the density of states): 29 s on 16 vCPUs (AMD EPYC)."]}}